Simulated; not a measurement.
{"subject": "Segregation of F as an interstitial to the (101) twin boundary of NiSi (MnP type)", "series": ["Guests as interstitials at the (101) twin boundary of NiSi (MnP type), in which the guest changes", "F as an interstitial at the grain boundaries of NiSi (MnP type), in which the boundary changes"], "method": "Plane-wave PAW r²SCAN, at a cutoff of 570 eV, with no spin–orbit coupling, zero-point energy or entropy. The periodic cell has 224 sites and one guest for every 1.01 nm² of the boundary, 10.1 Å from its images. Its size is fixed, and its second boundary, whose atoms are held, is 13.3 Å away. The learned potential PET-MAD proposed forms at the boundary from 66 starts. r²SCAN relaxed 12 of those forms, mostly the likeliest to be lowest. The perfect crystal, in a cell of 96 sites, was searched likewise. Some of the forms at the boundary came instead from our search for this guest's hops. The potential also started the guest on the host's sites, with that atom pushed into a hole or onto the face, and in further holes. Forms that DFT found lower from those are included. Throughout, the perfect crystal included, the guest is an added atom. It may prefer another sort of site, which isn't compared here. The boundary has more symmetry than the whole cell, so some of the forms that were relaxed may be near copies. Only the lowest of any that match is listed. A guest beside a vacancy wasn't tried, and a large one may lie lower there. Relaxations ran to 0.015 eV/Å, looser than the program's default, on 4 k-points with a Gaussian smearing of 0.25 eV. Each energy is a single point on 21 k-points, at a smearing of 0.15 eV, with a search for lower electronic states, extrapolated to no smearing. In those the program solves a few k-points and interpolates to the rest, which isn't its default, and the search's trials take a coarser mesh. The other cells' meshes are about as dense. The other methods are such single points on r²SCAN's lowest structures, scaled to their own volume of NiSi: PBEsol (510 eV, lengths × 0.9978) and RPBE (510 eV, lengths × 1.0162). Neighbours are an element's atoms up to 1.25 times as far as its nearest. A segregation energy is a form's energy less that of the guest's lowest form in the perfect crystal, so a negative one means that the boundary binds it. Whether the guest would dissolve or precipitate isn't tested.", "known_errors": "In our tests on 6 cases in conducting compounds, twice the area moved the lowest segregation energy by 0.03 eV on average (3% of the mean size, and at most 0.05 eV), and the change in the work of separation by 0.02 eV on average (2% of the mean size, and at most 0.03 eV). Harder searches on other potentials found a form over 0.05 eV lower, in the bulk or at the boundary, in 1 of 20 random cases, and on the faces in 1 of 20. The wider cells were of NiAl, RuAl and TiN, the searches were in those, ZrN and TaN, and neither had a silicide or an antisite. An added guest in a conducting compound has many forms. ", "lab_check": "Too few measurements could be compared to pass or fail our segregation energies in conducting compounds. Against the only one, a loosely measured free energy in NiAl, r²SCAN bound the guest too strongly, by 438% of the measured size.", "clean_boundary": {"method": "r²SCAN", "crystal": "MnP type", "disorientation_deg": 85.01, "energy_J_m2": 0.573, "excess_volume_A": 0.15, "work_of_separation_J_m2": 3.5, "roomiest_hole_radius_A": 2.06, "roomiest_hole_radius_in_the_bulk_A": 1.93, "repeat_in_coincidence_cells": 2, "found_by": "A search of 978 trials on interatomic potentials, ranked by the learned PET-MAD, varied the grains' slide, the boundary's number of atoms and its repeat, at the crystal's composition. r²SCAN relaxed the lowest candidates, and this is the lowest of those that ended soundly, or the simplest that ties with it."}, "doubts": ["Some of these results are doubtful; see the notes after them."], "in_the_perfect_crystal": [{"form": "interstitial", "r²SCAN": {"nearest_site_of_the_clean_cell_A": 0.79, "guest_to_neighbours_A": {"Si": [1.63], "Ni": [1.98, 2.13]}, "guest_Voronoi_volume_A3": 11.4, "largest_move_of_the_host_A": 0.86, "guest_Bader_charge_e": -0.93}}, {"form": "interstitial", "r²SCAN": {"nearest_site_of_the_clean_cell_A": 1.02, "guest_to_neighbours_A": {"Si": [1.67], "Ni": [2.0, 2.15, 2.15]}, "guest_Voronoi_volume_A3": 11.0, "largest_move_of_the_host_A": 0.65, "guest_Bader_charge_e": -0.93, "above_the_lowest_eV": 0.11}}], "at_the_boundary": [{"form": "near a site of Ni, whose atom it has pushed into a hole, 0.4 Å from the plane", "r²SCAN": {"site_without_the_guest": {"neighbours": "5 Si at a mean 2.34 Å and 5 Ni at a mean 2.67 Å", "Voronoi_volume_A3": 12.2}, "guest_to_the_pushed_atom_A": 3.39, "guest_off_that_site_A": 1.46, "guest_to_neighbours_A": {"Si": [1.71], "Ni": [2.14]}, "guest_Voronoi_volume_A3": 14.7, "largest_move_of_the_host_but_for_the_pushed_atom_A": 2.02, "guest_Bader_charge_e": -0.91, "segregation_energy_eV": -2.54}}, {"form": "near a site of Ni, whose atom it has pushed into a hole, 0.8 Å from the plane", "r²SCAN": {"site_without_the_guest": {"neighbours": "5 Si at a mean 2.34 Å and 5 Ni at a mean 2.67 Å", "Voronoi_volume_A3": 12.2}, "guest_to_the_pushed_atom_A": 2.8, "guest_off_that_site_A": 1.26, "guest_to_neighbours_A": {"Si": [1.74], "Ni": [2.0]}, "guest_Voronoi_volume_A3": 13.7, "largest_move_of_the_host_but_for_the_pushed_atom_A": 1.27, "guest_Bader_charge_e": -0.9, "segregation_energy_eV": -2.0}}, {"form": "interstitial, 0.4 Å from the plane", "r²SCAN": {"nearest_site_of_the_clean_cell_A": 0.77, "guest_to_neighbours_A": {"Si": [1.76], "Ni": [2.22, 2.22, 2.32]}, "guest_Voronoi_volume_A3": 12.3, "largest_move_of_the_host_A": 1.0, "guest_Bader_charge_e": -0.89, "segregation_energy_eV": -1.92}}, {"form": "near a site of Si, whose atom it has pushed into a hole, 0.3 Å from the plane", "r²SCAN": {"site_without_the_guest": {"neighbours": "5 Ni at a mean 2.33 Å and 5 Si at a mean 2.96 Å", "Voronoi_volume_A3": 13.5}, "guest_to_the_pushed_atom_A": 1.72, "guest_off_that_site_A": 0.64, "guest_to_neighbours_A": {"Si": [1.72], "Ni": [2.24, 2.24, 2.53]}, "guest_Voronoi_volume_A3": 12.0, "largest_move_of_the_host_but_for_the_pushed_atom_A": 0.41, "guest_Bader_charge_e": -0.91, "segregation_energy_eV": -1.88}}], "lowest_form": {"segregation_energy_eV": {"r²SCAN": -2.54, "PBEsol": -2.46, "RPBE": -2.3}, "agreement": "The methods agree on the sign. In r²SCAN, PBEsol and RPBE the boundary binds the guest. They span 0.24 eV, or 9% of the largest."}, "cohesion": {"method": "The cell is parted at the weakest cut that was found for the clean boundary (others may be as weak) by 13 Å of vacuum, with a dipole correction, and relaxed. The change in the work of separation is the guest's energy on the faces less that in its lowest form at the boundary (Rice and Wang's measure), so a positive one strengthens it and a negative one embrittles it. This is ideal brittle parting, with no plasticity, and it matters only as far as the guest gathers there. r²SCAN relaxed 6 of the potential's forms on the faces.", "lab_check": "Too few measurements could be compared to pass or fail our changes to cohesion in conducting compounds. r²SCAN had the right sign for 0 of 2 guests that mechanical tests find to strengthen NiAl's boundaries, or for 2 of 2 with the guest left where the cut finds it. No other compound was checked.", "doubts": ["Some of these results are doubtful; see the notes after them."], "with_the_guest_in_its_lowest_form_on_or_just_under_either_face": {"form": "added, 0.9 Å beyond the outermost plane of a face", "r²SCAN": {"guest_to_neighbours_A": {"Si": [1.63]}, "largest_move_of_the_host_A": 0.81, "guest_Bader_charge_e": -0.89, "change_in_work_function_eV": 0.14, "segregation_energy_eV": -4.79}, "change_in_work_of_separation_eV_per_guest": {"r²SCAN": -2.26, "PBEsol": -2.47, "RPBE": -2.4}, "at_this_coverage": {"r²SCAN": {"J_m2": -0.36, "percent_of_the_clean_work": -10.2}}, "agreement": "The methods agree on the sign. In r²SCAN, PBEsol and RPBE it lowers the work of separation of the boundary. They span 0.21 eV, or 9% of the largest."}, "with_the_guest_left_where_that_cut_finds_it": "the same form", "notes_on_the_results": {"doubts": ["Relaxed again without the guest, the host of the lowest form on the faces ends in another form, 0.85 eV below the clean parted cell in r²SCAN. The guest's energies there count from that host. If it takes that form only once the guest has gone, they're too high by as much.", "So its faces are metastable, and the value of a guest that disturbs them is unsure by up to about 1.3 eV."]}}, "structure": {"about": "The lowest form at the boundary, relaxed in r²SCAN, in Å, from the guest outwards. The boundary is normal to z.", "cell": [[6.689, 7.559, 0.0], [-6.689, 7.559, 0.0], [0.0, 0.0, 26.658]], "atoms": "F 0.00 0.00 0.00; Si 0.00 1.71 -0.02; Ni 0.00 -1.63 1.39; Si 1.77 -0.11 2.10; Si -1.77 -0.11 2.10; Si 0.00 -2.76 -0.68; Si 1.58 0.25 -2.40; Si -1.58 0.25 -2.41; Ni 0.00 1.90 -2.29; Ni -1.71 2.08 1.43; Ni 1.71 2.08 1.43; Si 0.00 1.74 2.84; Ni -3.21 -0.39 -1.00; Ni 3.21 -0.39 -1.00; Ni -1.65 -2.03 -2.19; Ni 1.65 -2.03 -2.20; Ni 0.00 -0.45 3.65; Si 3.35 1.63 -0.02; Si -3.35 1.63 -0.02; Ni -1.63 3.36 -0.75; Ni 1.63 3.36 -0.75; Si 1.67 -3.20 1.34; Si -1.68 -3.21 1.35; Ni -3.35 -1.63 1.40; Ni 3.36 -1.63 1.40; Si -3.34 -2.62 -0.62; Si 3.34 -2.62 -0.62; Si 0.00 -2.69 3.42; Si 0.00 -2.27 -3.74; Ni -3.26 1.86 -2.28; Ni 3.26 1.86 -2.28; Si 0.00 0.87 -4.38; Ni -1.73 -4.27 -0.80; Ni 1.73 -4.27 -0.80; Si -3.41 1.76 2.87; Si 3.41 1.76 2.87; Si -1.67 4.33 1.43; Si 1.67 4.33 1.43; Si -1.66 3.43 -3.01; Si 1.66 3.43 -3.02; Ni -1.64 -0.74 -4.55; Ni 1.65 -0.74 -4.55; Ni -3.38 -0.47 3.71; Ni 3.38 -0.47 3.71; Ni -1.70 3.26 3.65; Ni 1.71 3.27 3.65; Si 0.00 5.19 -0.62; Ni 0.00 1.73 5.10; Ni -5.40 -0.39 -0.08; Ni 5.40 -0.39 -0.08; Si -1.71 -4.20 -3.05; Si 1.71 -4.20 -3.05; Si 1.67 0.16 5.22; Si -5.05 -0.15 2.14; Si 5.05 -0.15 2.14; Si -3.33 -2.25 -3.74; Si 3.33 -2.25 -3.74; Si -1.67 0.15 5.23; Si -3.35 -2.72 3.43; Si 3.35 -2.72 3.43; Si 5.00 0.33 -2.31; Si -5.01 0.33 -2.31; Si -3.32 0.83 -4.35; Si 3.32 0.83 -4.35; Ni 0.00 3.14 -4.57; Ni 1.67 -2.10 5.03; Ni -1.68 -2.10 5.03; Ni 1.65 -4.24 3.62; Ni -1.65 -4.25 3.62; Ni 1.59 -5.50 1.37; Ni -1.59 -5.50 1.37; Si 0.00 4.78 3.52; Si 0.00 -6.02 -0.18; Ni 0.00 5.84 1.56; Ni 0.00 -5.63 -2.34; Ni 1.72 5.59 -2.16; Ni -1.72 5.59 -2.16; Ni 1.67 1.53 -5.94; Ni -1.67 1.52 -5.95; Ni -3.36 1.74 5.12; Ni 3.36 1.73 5.12; Ni 0.00 -2.21 -6.00; Ni 0.00 -4.45 -4.61; Ni -3.31 3.10 -4.59; Ni 3.32 3.09 -4.59; Si 0.00 5.36 -3.68; Si 0.00 -5.83 2.93; Ni -5.01 -0.71 -4.49; Ni 5.01 -0.71 -4.49; Si 1.68 3.23 5.89; Si -1.68 3.22 5.90; Si 0.00 -2.40 6.60; Si 1.67 -0.68 -6.79; Si -1.67 -0.68 -6.80; Ni -3.34 -2.18 -5.99; Ni 3.34 -2.18 -5.99; Si 0.00 0.68 7.20; Si -5.02 0.14 5.28; Si 5.02 0.14 5.29; Si 1.68 -3.78 -6.13; Si 1.67 3.80 -6.13; Si -1.67 3.79 -6.14; Si -1.68 -3.78 -6.14; Si 1.67 -4.30 5.88; Si -1.67 -4.31 5.88; Ni 1.67 -0.90 7.35; Si 0.00 1.26 -7.51; Ni 1.68 5.44 5.06; Ni -1.68 5.44 5.06; Ni -1.67 -0.90 7.39; Ni 0.00 -5.82 5.15; Si -3.33 -2.41 6.62; Si 3.34 -2.41 6.62; Ni -5.01 1.52 -5.92; Ni 5.01 1.52 -5.92; Si -3.34 0.68 7.21; Si 3.35 0.68 7.22; Si 0.00 -6.72 -4.33; Ni 0.01 2.94 7.45; Ni 0.00 7.08 3.76; Ni 0.00 5.37 -5.96; Si -3.34 1.26 -7.49; Si 3.35 1.26 -7.49; Si 0.00 5.15 6.62; Ni 0.01 -0.94 -8.35; Si -5.02 -0.67 -6.76; Si 5.02 -0.68 -6.76; Ni 3.35 2.94 7.45; Ni -3.36 2.94 7.45; Si 0.00 -3.21 -8.10; Ni 0.01 -4.61 7.45; Ni 1.67 2.78 -8.24; Ni -1.67 2.78 -8.29; Ni -5.01 -0.91 7.37; Ni 5.02 -0.91 7.41; Ni -1.67 1.28 8.75; Ni 1.67 1.31 8.76; Ni 3.35 -0.94 -8.33; Ni -3.36 -0.94 -8.33; Si 0.00 4.36 -8.09; Ni -0.01 -2.43 8.87; Si -3.34 -3.20 -8.10; Si 3.35 -3.20 -8.10; Ni 1.68 -4.79 -8.24; Ni -1.67 -4.79 -8.28; Si 1.67 -0.90 9.58; Si 0.00 -6.29 -7.48; Ni -3.34 -2.43 8.88; Ni 3.35 -2.43 8.88; Si -1.67 3.56 9.02; Ni 0.00 1.30 -9.76; Si -1.67 -0.94 9.70; Si 1.67 3.56 9.07; Si 0.00 -6.89 7.24; Si -1.67 -4.00 9.02; Si -1.68 -0.26 -9.89; Si 1.67 -4.00 9.07; Si 1.68 -0.26 -9.95; Ni 1.67 -2.52 -9.64; Ni -1.67 -2.55 -9.64; Ni 5.01 1.27 8.76; Ni -5.01 1.31 8.77; Ni -0.01 5.13 8.88; Si 0.00 0.99 10.31; Ni -3.34 1.30 -9.75; Ni 3.35 1.30 -9.75; Ni 0.01 6.63 -8.32; Si -5.01 -0.90 9.59; Si -3.34 0.99 10.31; Si 3.34 0.99 10.31; Si 5.02 -0.94 9.71; Si 1.67 2.85 -10.46; Ni -1.67 5.01 -9.64; Ni 1.67 5.04 -9.64; Si -1.67 2.81 -10.59; Si 5.02 -0.26 -9.89; Si -5.02 -0.26 -9.95; Ni 0.13 -1.19 11.19; Ni -1.67 2.49 10.98; Ni 1.67 2.45 11.11; Si 0.00 -2.81 -11.19; Ni 0.00 -6.26 -9.75; Si 1.67 -4.72 -10.46; Si 0.01 -3.50 11.07; Ni 3.22 -1.19 11.19; Si -1.67 -4.75 -10.58; Ni -3.47 -1.19 11.19; Si 0.01 4.06 11.07; Si 0.01 0.28 -11.95; Si -3.34 -2.81 -11.19; Si 3.35 -2.80 -11.19; Ni -1.67 -1.29 -11.86; Si 3.34 -3.50 11.07; Si -3.35 -3.50 11.07; Si 0.00 4.75 -11.19; Ni 1.67 -1.33 -11.99; Ni -1.67 -5.07 10.98; Si 0.00 -6.57 10.31; Ni 1.67 -5.11 11.11; Ni 0.13 2.59 -12.07; Si 3.34 0.28 -11.95; Si -3.35 0.28 -11.95; Ni -0.26 1.06 12.54; Si -1.67 -0.86 12.59; Ni 3.22 2.59 -12.07; Si 1.67 -0.19 12.68; Ni -3.47 2.59 -12.07; Ni 0.13 6.37 11.19; Ni 5.02 -1.29 -11.86; Ni -3.08 1.06 12.54; Ni 0.13 -4.97 -12.07; Ni -5.02 -1.33 -11.99; Ni 3.61 1.06 12.54; Ni -0.26 -2.72 13.23; Si 5.02 -0.86 12.59; Si -1.67 2.92 13.19; Si -5.02 -0.19 12.68; Si 1.67 3.59 13.10; Si 1.67 -3.97 13.10; Ni -3.08 -2.72 13.23; Ni 3.61 -2.72 13.23; Si 0.01 -7.28 -11.95; Si -1.67 -4.64 13.19; Ni -0.26 4.84 13.23; Ni -0.26 -6.50 12.54"}, "notes_on_the_results": {"doubts": ["A form that counts at the boundary moves three or more of the host's atoms by over 0.6 Å in this narrow cell, so its energy may depend on the coverage. "]}, "run_times": ["relaxations with the learned potential PET-MAD, which propose the guest's sites, 4 runs (96 to 224 atoms): 335 to 1,050 s each on 16 vCPUs (AMD EPYC, AMD EPYC 9755).", "r²SCAN relaxation, 11 runs (96 to 97 atoms): 163 to 411 s each on 8 vCPUs (AMD EPYC, Intel Xeon).", "r²SCAN single point, with a search for lower electronic states, in the DFT code, 3 runs (96 to 97 atoms): 541 to 1,703 s each on 8 vCPUs (AMD EPYC, Intel Xeon).", "PBEsol stresses of the perfect crystal, for its lattice, in the DFT code (8 atoms): 54 s on 16 vCPUs (AMD EPYC).", "PBEsol single point, with a search for lower electronic states, in the DFT code, 2 runs (96 to 97 atoms): 291 to 304 s each on 8 vCPUs (AMD EPYC).", "RPBE stresses of the perfect crystal, for its lattice, in the DFT code (8 atoms): 49 s on 16 vCPUs (AMD EPYC).", "RPBE single point, with a search for lower electronic states, in the DFT code, 2 runs (96 to 97 atoms): 344 to 359 s each on 8 vCPUs (AMD EPYC).", "r²SCAN relaxation, 16 runs (224 to 225 atoms): 325 to 706 s each on 16 vCPUs (AMD EPYC, Intel Xeon).", "r²SCAN relaxation, 25 runs (224 to 225 atoms): 15 to 54 s each on one H100.", "r²SCAN single point, with a search for lower electronic states, in the DFT code (224 atoms): 1,075 s on 32 vCPUs (AMD EPYC).", "r²SCAN relaxation, 7 runs (224 to 225 atoms): 15 to 33 s each on one H200.", "r²SCAN single point, with a search for lower electronic states, in the DFT code, 4 runs (224 to 225 atoms): 62 to 110 s each on one H100.", "r²SCAN single point, with a search for lower electronic states, in the DFT code, 5 runs (224 to 225 atoms): 57 to 116 s each on one H200.", "PBEsol single point, with a search for lower electronic states, in the DFT code, 3 runs (224 to 225 atoms): 36 to 68 s each on one H100.", "PBEsol single point, with a search for lower electronic states, in the DFT code, 2 runs (224 atoms): 45 to 66 s each on one H200.", "RPBE single point, with a search for lower electronic states, in the DFT code, 3 runs (224 to 225 atoms): 41 to 66 s each on one H100.", "RPBE single point, with a search for lower electronic states, in the DFT code, 2 runs (224 atoms): 34 to 61 s each on one H200."]}